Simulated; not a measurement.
{"material": "amorphous Nb₀.₇La₀.₃O₂.₂ on AlGaAs₂", "family": "amorphous insulators on silicon, germanium and other cubic channels", "design": {"channel": "AlGaAs2", "host": "Nb", "guest": "La", "share": 0.3, "nitrogen": 0}, "what": "one periodic stack of amorphous Nb₀.₇La₀.₃O₂.₂ and AlGaAs₂(001), with two interfaces", "formula": "Al24Ga24La12Nb28As40O100", "method": "A stack is periodic, with two abrupt interfaces on AlGaAs₂(001), and has no native oxide, interlayer, hydrogen or fixed charge. Both of the channel's faces end in Al and Ga. The insulator has just enough extra anions to take the electrons of the faces' cut bonds. The channel is an unstrained, ordered cell of eight atoms, and not a random alloy. The insulator was melted and quenched between the faces by the learned potential PET-MAD, with every mass set to 25 u, under restraints that keep the channel whole, its back bonds free of anions, the anions apart and the film unpolarised. Then r²SCAN relaxed it for up to about eight steps at one k-point, with the channel's inner planes held, and lined up the two sides by the potentials at their atoms. The insulator's edges are medians over 6 cells of the glass alone, which PET-MAD quenched and r²SCAN relaxed. They are from PBE0 with 1/ε∞ of exact exchange, in one snapshot of PET-MAD's zero-point and 300 K vibrations. The channel's edges are HSE06's at r²SCAN's lattice, with the valence edge raised as spin–orbit coupling raises r²SCAN's. The code is our DFT code, but for the channel's lattice and spin–orbit shift and the glass's ε∞, which are VASP's.", "check_against_measurements": {"summary": "This method failed its check, against internal photoemission from one group on 12 channels and photoemission from seven groups on silicon. Between channels, a change in the insulator's conduction edge over the channel's valence edge was 0.68 eV off (root mean square), where 0.5 was allowed and predicting no change gives 0.70. A change of insulator was 0.69 eV off for electrons, against 0.64, and 0.87 for holes, against 0.92. Without silica, both were about twice as far off as predicting no change. Against internal photoemission, the conduction edges of insulators other than silica lay 0.5 eV too low on silicon, on average, and 0.5 eV too high on germanium. Barriers for holes were 0.7 eV too high on average, and Al₂O₃'s and HfO₂'s on silicon 0.9 to 2.3 eV too high. Nine of the alloy channels weren't compared, SiGe among them. The channel's gap, which the barrier for electrons subtracts, is unchecked, as are the density, the permittivity and the bonds.", "properties": {}}, "caveats": ["The potential feels no long-range field, and it sets where the ions near the interface end up, and so the interface's dipole. Melting eight pairs again in r²SCAN moved their mean barriers by up to 0.7 eV, and the standard errors leave that out.", "A stack has a gap if r²SCAN gives it over 0.3 eV at its one k-point. The others are averaged in, and the mean is unsound if they are the majority.", "By our own rule, a cell is partly crystallised if its cations' strongest Bragg peak is over half a perfect crystal's. Glassy ones have 0.15 to 0.4 of it, and some lie between.", "The hybrid's gaps of these glasses can miss those of real films by about 2 eV either way. Silica's is 9.9 eV against a measured 8.9 (Afanas'ev and Stesmans, 2000)."], "this_stack": {"electron_barrier_ev": 0.562, "hole_barrier_ev": 3.105, "r2scan_gap_at_one_k_point_ev": 1.638}, "mean_of_all_stacks": {"electron_barrier_ev": 0.365, "hole_barrier_ev": 3.302, "percent_with_a_gap": 100.0}, "partly_crystallised": false, "strongest_bragg_peak_of_the_cations": 0.222, "mean_atom_of_the_channel_faces": {"bonds_to_insulator_anions": 2.0, "bonds_to_insulator_cations": 0.0, "bonds_along_the_face": 0.0, "share_with_under_four_bonds": 0.062}, "largest_force_left_ev_angstrom": 0.41, "quench_ps": 13.8, "structure_from_learned_potential": {"lattice_angstrom": [[11.347, 0.0, 0.0], [0.0, 11.347, 0.0], [0.0, 0.0, 35.646]], "sites_fractional": [["Al", 0.0226, 0.0496, 0.405], ["Ga", 0.2372, 0.2421, 0.3956], ["Al", 0.9803, 0.4688, 0.3952], ["Ga", 0.2665, 0.7724, 0.3957], ["Al", 0.4715, 0.9758, 0.3987], ["Ga", 0.7763, 0.2817, 0.3888], ["Al", 0.5208, 0.5387, 0.4052], ["Ga", 0.7137, 0.7219, 0.3836], ["As", 0.1249, 0.3741, 0.355], ["As", 0.3772, 0.1235, 0.3589], ["As", 0.1149, 0.8854, 0.3635], ["As", 0.3748, 0.6228, 0.3597], ["As", 0.6151, 0.3893, 0.3605], ["As", 0.8824, 0.1265, 0.357], ["As", 0.6214, 0.8876, 0.3562], ["As", 0.8783, 0.6222, 0.3572], ["Al", 0.0021, 0.2499, 0.3169], ["Ga", 0.2476, 0.9996, 0.3199], ["Al", 0.003, 0.7555, 0.3197], ["Ga", 0.2511, 0.5007, 0.3185], ["Al", 0.5005, 0.2524, 0.3198], ["Ga", 0.7556, 0.0051, 0.3177], ["Al", 0.4969, 0.7495, 0.3183], ["Ga", 0.7466, 0.4991, 0.3177], ["As", 0.1246, 0.125, 0.2785], ["As", 0.3754, 0.375, 0.2785], ["As", 0.1246, 0.625, 0.2785], ["As", 0.3754, 0.875, 0.2785], ["As", 0.6246, 0.125, 0.2785], ["As", 0.8754, 0.375, 0.2785], ["As", 0.6246, 0.625, 0.2785], ["As", 0.8754, 0.875, 0.2785], ["Al", 0.0, 0.0, 0.2388], ["Ga", 0.25, 0.25, 0.2388], ["Al", 0.0, 0.5, 0.2388], ["Ga", 0.25, 0.75, 0.2388], ["Al", 0.5, 0.0, 0.2388], ["Ga", 0.75, 0.25, 0.2388], ["Al", 0.5, 0.5, 0.2388], ["Ga", 0.75, 0.75, 0.2388], ["As", 0.1246, 0.375, 0.199], ["As", 0.3754, 0.125, 0.199], ["As", 0.1246, 0.875, 0.199], ["As", 0.3754, 0.625, 0.199], ["As", 0.6246, 0.375, 0.199], ["As", 0.8754, 0.125, 0.199], ["As", 0.6246, 0.875, 0.199], ["As", 0.8754, 0.625, 0.199], ["Al", 0.0, 0.25, 0.1592], ["Ga", 0.25, 0.0, 0.1592], ["Al", 0.0, 0.75, 0.1592], ["Ga", 0.25, 0.5, 0.1592], ["Al", 0.5, 0.25, 0.1592], ["Ga", 0.75, 0.0, 0.1592], ["Al", 0.5, 0.75, 0.1592], ["Ga", 0.75, 0.5, 0.1592], ["As", 0.1246, 0.125, 0.1194], ["As", 0.3754, 0.375, 0.1194], ["As", 0.1246, 0.625, 0.1194], ["As", 0.3754, 0.875, 0.1194], ["As", 0.6246, 0.125, 0.1194], ["As", 0.8754, 0.375, 0.1194], ["As", 0.6246, 0.625, 0.1194], ["As", 0.8754, 0.875, 0.1194], ["Al", 0.0013, 0.0003, 0.0809], ["Ga", 0.2482, 0.2511, 0.0781], ["Al", 0.0024, 0.4952, 0.0779], ["Ga", 0.2525, 0.7479, 0.0797], ["Al", 0.5015, 0.9981, 0.0779], ["Ga", 0.7532, 0.2462, 0.0792], ["Al", 0.5014, 0.4984, 0.0804], ["Ga", 0.752, 0.7462, 0.08], ["As", 0.1154, 0.3638, 0.0362], ["As", 0.3818, 0.1306, 0.0365], ["As", 0.1236, 0.872, 0.0423], ["As", 0.3792, 0.6224, 0.0402], ["As", 0.622, 0.372, 0.0403], ["As", 0.8882, 0.1301, 0.0414], ["As", 0.6283, 0.8672, 0.0391], ["As", 0.8716, 0.6182, 0.0379], ["Al", 0.0124, 0.2208, 0.987], ["Ga", 0.2286, 0.0209, 0.0048], ["Al", 0.9725, 0.7706, 0.003], ["Ga", 0.2641, 0.4803, 0.004], ["Al", 0.4783, 0.2859, 0.9961], ["Ga", 0.7819, 0.9805, 0.0074], ["Al", 0.5308, 0.7152, 0.0004], ["Ga", 0.7287, 0.5066, 0.999], ["Nb", 0.2546, 0.1972, 0.5402], ["O", 0.4598, 0.5204, 0.4503], ["O", 0.0638, 0.3011, 0.781], ["O", 0.2621, 0.9105, 0.6949], ["O", 0.6945, 0.7366, 0.8998], ["O", 0.8625, 0.894, 0.8851], ["O", 0.5669, 0.0991, 0.8284], ["O", 0.6149, 0.607, 0.9786], ["Nb", 0.1999, 0.6251, 0.6194], ["O", 0.1489, 0.3, 0.6882], ["Nb", 0.6453, 0.2103, 0.7146], ["O", 0.1036, 0.098, 0.9799], ["O", 0.0747, 0.6085, 0.5885], ["O", 0.9368, 0.5231, 0.8087], ["O", 0.0178, 0.6484, 0.4985], ["Nb", 0.8608, 0.4292, 0.842], ["O", 0.4173, 0.8975, 0.5167], ["O", 0.1661, 0.7847, 0.6359], ["O", 0.5136, 0.2712, 0.4776], ["O", 0.6402, 0.3764, 0.707], ["O", 0.865, 0.2419, 0.964], ["O", 0.2831, 0.4725, 0.597], ["O", 0.9021, 0.1489, 0.607], ["Nb", 0.2926, 0.8942, 0.5491], ["O", 0.7933, 0.2987, 0.816], ["La", 0.6005, 0.5474, 0.9111], ["O", 0.1362, 0.107, 0.6225], ["O", 0.2394, 0.4937, 0.4873], ["O", 0.0575, 0.1324, 0.7293], ["O", 0.3054, 0.9291, 0.6001], ["Nb", 0.1148, 0.6312, 0.9229], ["O", 0.2283, 0.4376, 0.7477], ["Nb", 0.1382, 0.605, 0.4683], ["O", 0.2907, 0.786, 0.8287], ["O", 0.3239, 0.0453, 0.8175], ["O", 0.7863, 0.5413, 0.8727], ["O", 0.2411, 0.7214, 0.4475], ["O", 0.9363, 0.0114, 0.4443], ["O", 0.7642, 0.4405, 0.9514], ["O", 0.217, 0.7679, 0.9134], ["La", 0.4435, 0.7418, 0.4731], ["O", 0.9853, 0.3827, 0.8721], ["O", 0.9726, 0.5271, 0.9348], ["O", 0.8951, 0.8896, 0.984], ["O", 0.1818, 0.9357, 0.7662], ["O", 0.7162, 0.0545, 0.9651], ["O", 0.2745, 0.258, 0.4933], ["O", 0.0673, 0.5446, 0.4268], ["O", 0.3441, 0.5438, 0.8174], ["O", 0.0587, 0.7556, 0.7239], ["Nb", 0.6809, 0.2007, 0.8494], ["Nb", 0.1647, 0.8897, 0.8179], ["O", 0.0514, 0.7365, 0.963], ["O", 0.1873, 0.7819, 0.5352], ["O", 0.1221, 0.2485, 0.5659], ["La", 0.1506, 0.4725, 0.8176], ["O", 0.3802, 0.3772, 0.6787], ["O", 0.3979, 0.6134, 0.6989], ["La", 0.2499, 0.3677, 0.9179], ["O", 0.4359, 0.289, 0.8033], ["O", 0.4591, 0.7853, 0.9639], ["Nb", 0.4245, 0.9903, 0.6959], ["Nb", 0.7131, 0.1946, 0.9409], ["O", 0.5392, 0.5425, 0.5957], ["O", 0.101, 0.9259, 0.8688], ["O", 0.8735, 0.8735, 0.5109], ["Nb", 0.877, 0.0193, 0.4931], ["La", 0.9034, 0.138, 0.7742], ["O", 0.8036, 0.7555, 0.8248], ["O", 0.1348, 0.1405, 0.4164], ["O", 0.2087, 0.5389, 0.9575], ["O", 0.6133, 0.6576, 0.4172], ["Nb", 0.165, 0.2606, 0.7408], ["Nb", 0.3777, 0.3882, 0.4746], ["O", 0.1732, 0.5342, 0.8843], ["Nb", 0.0227, 0.0975, 0.5793], ["O", 0.8029, 0.165, 0.7111], ["O", 0.8084, 0.0755, 0.8341], ["La", 0.2853, 0.2694, 0.6322], ["O", 0.0615, 0.7734, 0.8073], ["O", 0.6637, 0.1098, 0.8956], ["Nb", 0.838, 0.7232, 0.8733], ["Nb", 0.4115, 0.5392, 0.5657], ["O", 0.5296, 0.0273, 0.4411], ["La", 0.9688, 0.1966, 0.669], ["O", 0.0565, 0.3145, 0.9472], ["O", 0.9289, 0.9316, 0.7488], ["O", 0.3502, 0.6826, 0.6022], ["O", 0.5417, 0.1207, 0.6858], ["O", 0.327, 0.3359, 0.4274], ["O", 0.3304, 0.0753, 0.6579], ["Nb", 0.2942, 0.4909, 0.7012], ["O", 0.5409, 0.5545, 0.8439], ["O", 0.4217, 0.419, 0.5283], ["Nb", 0.913, 0.3799, 0.9275], ["O", 0.8269, 0.5591, 0.7331], ["O", 0.0243, 0.9362, 0.5816], ["O", 0.7038, 0.203, 0.4288], ["O", 0.1798, 0.5405, 0.6656], ["Nb", 0.4318, 0.689, 0.8394], ["O", 0.9812, 0.109, 0.8998], ["O", 0.3624, 0.3699, 0.979], ["O", 0.4491, 0.0055, 0.7482], ["O", 0.5354, 0.7968, 0.8216], ["O", 0.273, 0.3474, 0.8513], ["O", 0.4204, 0.6585, 0.5288], ["Nb", 0.4293, 0.4083, 0.8418], ["La", 0.9927, 0.754, 0.5528], ["Nb", 0.3616, 0.8449, 0.9277], ["O", 0.611, 0.1803, 0.7621], ["O", 0.4407, 0.9496, 0.8986], ["O", 0.2109, 0.0364, 0.5351], ["O", 0.5053, 0.8701, 0.6756], ["O", 0.6975, 0.5968, 0.663], ["O", 0.3708, 0.2104, 0.5743], ["La", 0.9039, 0.7173, 0.7672], ["O", 0.305, 0.1869, 0.7515], ["La", 0.5163, 0.6739, 0.6488], ["O", 0.0354, 0.0436, 0.8141], ["Nb", 0.951, 0.0183, 0.86], ["O", 0.3921, 0.8572, 0.4148], ["La", 0.0606, 0.9337, 0.9378], ["Nb", 0.6094, 0.148, 0.4644], ["Nb", 0.0763, 0.9131, 0.7253], ["O", 0.0523, 0.9719, 0.673], ["O", 0.8745, 0.3864, 0.6703], ["O", 0.4427, 0.7123, 0.891], ["Nb", 0.4257, 0.1223, 0.7896], ["Nb", 0.2003, 0.9512, 0.6456], ["O", 0.7189, 0.0779, 0.4983], ["O", 0.7868, 0.2918, 0.8949], ["O", 0.5721, 0.2574, 0.9574], ["O", 0.4316, 0.4303, 0.8961], ["La", 0.6153, 0.9148, 0.8687], ["O", 0.8773, 0.3768, 0.4125], ["O", 0.2683, 0.948, 0.9582], ["O", 0.9948, 0.6935, 0.8859], ["O", 0.5887, 0.3307, 0.8549], ["Nb", 0.7655, 0.4829, 0.6925], ["O", 0.968, 0.1076, 0.5254]]}, "structure_after_r2scan": {"lattice_angstrom": [[11.347, 0.0, 0.0], [0.0, 11.347, 0.0], [0.0, 0.0, 35.646]], "sites_fractional": [["Al", 0.0216, 0.0462, 0.4039], ["Ga", 0.2327, 0.2376, 0.3945], ["Al", 0.9764, 0.4698, 0.3956], ["Ga", 0.2659, 0.7684, 0.3965], ["Al", 0.4683, 0.9791, 0.4002], ["Ga", 0.7794, 0.2806, 0.3874], ["Al", 0.5219, 0.5377, 0.4051], ["Ga", 0.7142, 0.7252, 0.3852], ["As", 0.1234, 0.3759, 0.3556], ["As", 0.3757, 0.123, 0.3587], ["As", 0.1163, 0.8823, 0.3638], ["As", 0.3755, 0.6227, 0.3599], ["As", 0.616, 0.3884, 0.3609], ["As", 0.8849, 0.1261, 0.3557], ["As", 0.6204, 0.89, 0.3577], ["As", 0.8758, 0.6236, 0.3577], ["Al", 0.0037, 0.2512, 0.3164], ["Ga", 0.2472, 0.9981, 0.3197], ["Al", 0.0025, 0.7546, 0.3196], ["Ga", 0.2511, 0.5006, 0.3184], ["Al", 0.5004, 0.2523, 0.3197], ["Ga", 0.7549, 0.0047, 0.3176], ["Al", 0.4977, 0.75, 0.3187], ["Ga", 0.7462, 0.4996, 0.3178], ["As", 0.1246, 0.125, 0.2785], ["As", 0.3754, 0.375, 0.2785], ["As", 0.1246, 0.625, 0.2785], ["As", 0.3754, 0.875, 0.2785], ["As", 0.6246, 0.125, 0.2785], ["As", 0.8754, 0.375, 0.2785], ["As", 0.6246, 0.625, 0.2785], ["As", 0.8754, 0.875, 0.2785], ["Al", 0.0, 0.0, 0.2388], ["Ga", 0.25, 0.25, 0.2388], ["Al", 0.0, 0.5, 0.2388], ["Ga", 0.25, 0.75, 0.2388], ["Al", 0.5, 0.0, 0.2388], ["Ga", 0.75, 0.25, 0.2388], ["Al", 0.5, 0.5, 0.2388], ["Ga", 0.75, 0.75, 0.2388], ["As", 0.1246, 0.375, 0.199], ["As", 0.3754, 0.125, 0.199], ["As", 0.1246, 0.875, 0.199], ["As", 0.3754, 0.625, 0.199], ["As", 0.6246, 0.375, 0.199], ["As", 0.8754, 0.125, 0.199], ["As", 0.6246, 0.875, 0.199], ["As", 0.8754, 0.625, 0.199], ["Al", 0.0, 0.25, 0.1592], ["Ga", 0.25, 0.0, 0.1592], ["Al", 0.0, 0.75, 0.1592], ["Ga", 0.25, 0.5, 0.1592], ["Al", 0.5, 0.25, 0.1592], ["Ga", 0.75, 0.0, 0.1592], ["Al", 0.5, 0.75, 0.1592], ["Ga", 0.75, 0.5, 0.1592], ["As", 0.1246, 0.125, 0.1194], ["As", 0.3754, 0.375, 0.1194], ["As", 0.1246, 0.625, 0.1194], ["As", 0.3754, 0.875, 0.1194], ["As", 0.6246, 0.125, 0.1194], ["As", 0.8754, 0.375, 0.1194], ["As", 0.6246, 0.625, 0.1194], ["As", 0.8754, 0.875, 0.1194], ["Al", 0.0002, 0.0011, 0.0806], ["Ga", 0.2483, 0.2512, 0.0782], ["Al", 0.0029, 0.4947, 0.0781], ["Ga", 0.2523, 0.748, 0.0802], ["Al", 0.5009, 0.9987, 0.0778], ["Ga", 0.7518, 0.2473, 0.0792], ["Al", 0.5006, 0.499, 0.0802], ["Ga", 0.7509, 0.7482, 0.0802], ["As", 0.1155, 0.363, 0.036], ["As", 0.381, 0.1308, 0.0362], ["As", 0.1248, 0.8731, 0.0428], ["As", 0.377, 0.6225, 0.0402], ["As", 0.6218, 0.3728, 0.0401], ["As", 0.8842, 0.1297, 0.0406], ["As", 0.628, 0.869, 0.0387], ["As", 0.872, 0.6202, 0.0391], ["Al", 0.0081, 0.2206, 0.9874], ["Ga", 0.2243, 0.0234, 0.0047], ["Al", 0.977, 0.7691, 0.0041], ["Ga", 0.2669, 0.4775, 0.0037], ["Al", 0.4815, 0.2832, 0.9957], ["Ga", 0.7818, 0.9782, 0.0054], ["Al", 0.527, 0.7178, 0.0011], ["Ga", 0.7275, 0.5129, 0.0005], ["Nb", 0.2915, 0.1605, 0.5388], ["O", 0.4562, 0.5206, 0.4499], ["O", 0.0718, 0.2978, 0.7793], ["O", 0.2642, 0.9175, 0.697], ["O", 0.6957, 0.7333, 0.8998], ["O", 0.8514, 0.8927, 0.8835], ["O", 0.5552, 0.0868, 0.8259], ["O", 0.6111, 0.6095, 0.9793], ["Nb", 0.1909, 0.6346, 0.6212], ["O", 0.1546, 0.3008, 0.6868], ["Nb", 0.6551, 0.2135, 0.7171], ["O", 0.0972, 0.0964, 0.9798], ["O", 0.0592, 0.6239, 0.594], ["O", 0.9372, 0.5174, 0.8094], ["O", 0.028, 0.6356, 0.5009], ["Nb", 0.8639, 0.423, 0.8437], ["O", 0.4408, 0.8732, 0.5219], ["O", 0.1741, 0.7834, 0.6421], ["O", 0.5408, 0.2968, 0.4712], ["O", 0.6524, 0.3785, 0.7071], ["O", 0.8589, 0.2468, 0.9647], ["O", 0.2831, 0.4837, 0.5979], ["O", 0.9196, 0.1606, 0.6028], ["Nb", 0.3177, 0.8377, 0.554], ["O", 0.8078, 0.289, 0.8168], ["La", 0.6038, 0.5464, 0.9123], ["O", 0.1422, 0.1115, 0.6239], ["O", 0.2322, 0.4659, 0.4853], ["O", 0.0627, 0.1299, 0.7273], ["O", 0.304, 0.9246, 0.6022], ["Nb", 0.1204, 0.6338, 0.9231], ["O", 0.2407, 0.4296, 0.7457], ["Nb", 0.1433, 0.5933, 0.4687], ["O", 0.2914, 0.7903, 0.8307], ["O", 0.3046, 0.0445, 0.8205], ["O", 0.7902, 0.5398, 0.8738], ["O", 0.2446, 0.7113, 0.4479], ["O", 0.9346, 0.0059, 0.4431], ["O", 0.7703, 0.4554, 0.9528], ["O", 0.2185, 0.7735, 0.9134], ["La", 0.45, 0.7439, 0.4697], ["O", 0.9923, 0.3833, 0.8726], ["O", 0.9828, 0.5282, 0.9347], ["O", 0.8963, 0.8845, 0.9842], ["O", 0.1807, 0.9325, 0.767], ["O", 0.725, 0.048, 0.9603], ["O", 0.3292, 0.2251, 0.4927], ["O", 0.0633, 0.5471, 0.4272], ["O", 0.3446, 0.5418, 0.8179], ["O", 0.0641, 0.7537, 0.7238], ["Nb", 0.6768, 0.1918, 0.8413], ["Nb", 0.1613, 0.8895, 0.8186], ["O", 0.0591, 0.7349, 0.9647], ["O", 0.1771, 0.7914, 0.5351], ["O", 0.1573, 0.2264, 0.5619], ["La", 0.1515, 0.4696, 0.8176], ["O", 0.3851, 0.3751, 0.6743], ["O", 0.3966, 0.61, 0.6947], ["La", 0.2477, 0.3673, 0.9177], ["O", 0.4259, 0.2796, 0.804], ["O", 0.4563, 0.7929, 0.9653], ["Nb", 0.425, 0.9919, 0.6998], ["Nb", 0.717, 0.1907, 0.9379], ["O", 0.5309, 0.5708, 0.5898], ["O", 0.0909, 0.9252, 0.8693], ["O", 0.8596, 0.8757, 0.51], ["Nb", 0.8767, 0.0212, 0.4915], ["La", 0.9083, 0.1363, 0.7724], ["O", 0.8074, 0.7508, 0.8241], ["O", 0.1317, 0.1381, 0.4169], ["O", 0.2161, 0.5396, 0.9568], ["O", 0.6121, 0.658, 0.418], ["Nb", 0.1712, 0.2573, 0.7389], ["Nb", 0.3801, 0.3803, 0.4723], ["O", 0.1767, 0.5397, 0.8835], ["Nb", 0.0378, 0.097, 0.5764], ["O", 0.8097, 0.1636, 0.7091], ["O", 0.8021, 0.0645, 0.8295], ["La", 0.295, 0.2635, 0.6276], ["O", 0.065, 0.7662, 0.8078], ["O", 0.6678, 0.117, 0.8899], ["Nb", 0.8385, 0.7176, 0.8729], ["Nb", 0.398, 0.5433, 0.5627], ["O", 0.5191, 0.0353, 0.4433], ["La", 0.9761, 0.1955, 0.6666], ["O", 0.0549, 0.3142, 0.9483], ["O", 0.9317, 0.9291, 0.7476], ["O", 0.3352, 0.702, 0.5954], ["O", 0.5423, 0.1228, 0.6926], ["O", 0.3245, 0.33, 0.4267], ["O", 0.3372, 0.0778, 0.6593], ["Nb", 0.2958, 0.4839, 0.6981], ["O", 0.538, 0.5522, 0.8464], ["O", 0.4217, 0.4236, 0.5282], ["Nb", 0.9118, 0.3851, 0.9289], ["O", 0.8342, 0.5651, 0.7286], ["O", 0.0313, 0.9382, 0.5844], ["O", 0.7081, 0.1828, 0.4232], ["O", 0.1764, 0.5382, 0.6651], ["Nb", 0.4291, 0.6896, 0.8405], ["O", 0.9635, 0.107, 0.8995], ["O", 0.3648, 0.3667, 0.9784], ["O", 0.4531, 0.0, 0.7525], ["O", 0.5364, 0.7916, 0.8223], ["O", 0.2721, 0.3475, 0.8521], ["O", 0.3699, 0.6628, 0.5258], ["Nb", 0.4309, 0.4064, 0.8422], ["La", 0.9872, 0.7606, 0.5501], ["Nb", 0.362, 0.852, 0.9283], ["O", 0.641, 0.1922, 0.7664], ["O", 0.4447, 0.9568, 0.9], ["O", 0.2516, 0.0054, 0.5367], ["O", 0.5049, 0.8731, 0.6782], ["O", 0.6932, 0.596, 0.6598], ["O", 0.3972, 0.1905, 0.5758], ["La", 0.9077, 0.7173, 0.7663], ["O", 0.3077, 0.1752, 0.7489], ["La", 0.5164, 0.6808, 0.6472], ["O", 0.0322, 0.0389, 0.814], ["Nb", 0.9421, 0.0151, 0.8594], ["O", 0.39, 0.8579, 0.4159], ["La", 0.0569, 0.9306, 0.9375], ["Nb", 0.6134, 0.1558, 0.4617], ["Nb", 0.0799, 0.9116, 0.724], ["O", 0.0556, 0.9684, 0.6723], ["O", 0.8803, 0.3886, 0.6675], ["O", 0.4429, 0.7164, 0.8919], ["Nb", 0.4111, 0.1146, 0.7923], ["Nb", 0.2095, 0.9586, 0.6451], ["O", 0.7252, 0.0933, 0.4969], ["O", 0.7888, 0.3044, 0.8957], ["O", 0.5802, 0.252, 0.958], ["O", 0.4394, 0.4148, 0.8958], ["La", 0.617, 0.9112, 0.8698], ["O", 0.8756, 0.3754, 0.4133], ["O", 0.2669, 0.9554, 0.9576], ["O", 0.9935, 0.7035, 0.8892], ["O", 0.5938, 0.3275, 0.8474], ["Nb", 0.7713, 0.4854, 0.6891], ["O", 0.9804, 0.0977, 0.5234]]}, "definitions": "The barrier for holes is the channel's valence edge less the insulator's, and that for electrons is the insulator's conduction edge less the channel's. By our own rule, the glass's valence edge passes over one filled level for every 20 anions, which in oxides usually puts it 0.2 to 0.7 eV under the highest, and with nitrogen can put it further. Its conduction edge passes over up to as many empty levels that are spread over fewer than ten atoms.", "run_times": ["r²SCAN and HSE06 on the channel's crystal in our DFT code (8 atoms): 41 s on 16 vCPUs (AMD EPYC).", "melt, quench and vibrations of the glass with PET-MAD, 6 runs (96 atoms): 1,632 to 2,655 s each on 4 vCPUs (AMD EPYC).", "r²SCAN relaxation of the glass in our DFT code, 6 runs (96 atoms): 173 to 681 s each on 16 vCPUs (AMD EPYC, Intel Xeon).", "levels of the glass in our DFT code, once with HSE06 and twice with dielectric-dependent PBE0, 6 runs (96 atoms): 316 to 1,322 s each on 16 vCPUs (AMD EPYC, Intel Xeon).", "melt and quench of the insulator on the channel with PET-MAD, 10 runs (228 atoms): 443 to 1,061 s each on 16 vCPUs (AMD EPYC, Intel Xeon).", "r²SCAN relaxation of the stack in our DFT code, 10 runs (228 atoms): 332 to 730 s each on 16 vCPUs (Intel Xeon)."]}